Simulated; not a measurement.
{"formula": "Cs2BrF", "space_group": "P4/nmm", "property": "spin–orbit splittings at the band edges", "method": {"name": "r²SCAN with spin–orbit coupling", "program": "dft", "known_error": "In our tests on 11 semiconductors with no atom heavier than tellurium, r²SCAN's split-off energies were typically 5% under the measured ones (in Carrier and Wei, arXiv:cond-mat/0403409), while its gaps are usually too narrow, and its spin splittings have had only one test against measurement (Sakano et al., arXiv:1205.3005)."}, "notes": ["The bands, and so the gap, were made self-consistent with spin–orbit coupling, with no atom moved.", "The crystal has an inversion, which with time reversal keeps every level twofold, so no band's spins are split.", "The remaining notes are on the crystal's structure and ground state.", "The gap of a halide in r²SCAN+rVV10 is typically 25 to 35% too narrow, by our tests."], "structure": {"origin_choice": 2, "cell": {"a": 5.341, "c": 10.458}, "sites": [["Cs", "2a", 0.75, 0.25, 0], ["Cs", "2c", 0.25, 0.25, 0.3538], ["Br", "2c", 0.25, 0.25, 0.7052], ["F", "2c", 0.25, 0.25, 0.0967]], "relaxed_in": "r²SCAN+rVV10", "starting_structure": "a calculated one from the Alexandria database"}, "values": {"r²SCAN_gap_without_the_coupling_eV": 4.88, "r²SCAN_gap_with_the_coupling_eV": 4.72, "valence_top_at": "Z", "conduction_bottom_at": "Γ", "valence_spin_splitting_meV": 0, "valence_spin_splitting_coefficient_α_eV_Å": 0, "conduction_spin_splitting_meV": 0, "conduction_spin_splitting_coefficient_α_eV_Å": 0}, "ground_state": {"method": "r²SCAN+rVV10", "program": "dft", "energy_above_hull_meV_per_atom": 46, "magnetic_order": "none"}, "notes_on_the_results": {"notes": ["Without the coupling, neither edge is a threefold level that lies clear of the other bands, so no split-off energy is given."]}, "run_times": {"this_property": ["r²SCAN single point, 2 runs (8 atoms): 6 s (36 k-points) and 9 s (128 k-points) on 4 vCPUs (Intel Xeon).", "r²SCAN single point with band energies, 2 runs (8 atoms, 36 k-points): 7 s (bands at 12 k-points) and 10 s (bands at 43 k-points) on 4 vCPUs (Intel Xeon).", "r²SCAN+SOC single point with band energies (8 atoms, 36 k-points, with a search for the band edges over many further k-points): 11 s on 16 vCPUs (Intel Xeon).", "Together these used 5.1 vCPU-minutes."]}}